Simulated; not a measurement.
{"formula": "Ni3InGa2", "space_group": "P6/mmm", "property": "orbital make-up of the electronic states", "method": {"name": "r²SCAN, with Löwdin's projections of the states", "program": "our DFT code", "known_error": "In our tests on 61 crystals, our DFT code and VASP agreed within 0.05 eV on a centre and 1 point on a share nine times in ten, but another choice of orbitals often changes a share by 10 to 60% of itself, and typically moves a centre by 0.1 eV, or by 0.3 for an early metal's d and 0.7 for a metal's p."}, "notes": ["Our DFT code projects the states on free atoms' orbitals, made orthogonal by Löwdin's method, and our own script averages over energy, so counts and shares are approximate.", "A shell's centre is the mean energy of the middle 80% of its filled states, over all its element's atoms, and its marks are the means around their 10% and 90% points. Its count includes its share of the bonds, so a formally empty shell has one too.", "Energies are from the Fermi level, and states are counted down to −12 eV, or −17 for In 5s, In 5p, Ga 4s and Ga 4p. A shell may have gaps between its marks, so its centre is a mean and needn't be a level. Weight in a distant band can pull a mark far out, and the centre too.", "Densities of states are of both spins, and are converged to about 5%, except beside narrow peaks and in dips. Those at the Fermi level are averaged over about 0.1 eV, so beside a steep edge they take in its tail.", "The rest of the states lies in shells that aren't named, such as most elements' outer s, or in no orbital, as between the atoms. Most metals' empty p shells aren't projected on, so their neighbours' counts and shares take in part of that weight.", "These states are calculated without spin–orbit coupling, which would split In 5p."], "structure": {"cell": {"a": 5.115, "c": 3.911}, "sites": [["Ni", "3f", 0.5, 0, 0], ["In", "1a", 0, 0, 0], ["Ga", "2d", "1/3", "2/3", 0.5]], "relaxed_in": "r²SCAN", "starting_structure": "a calculated one, made by putting other elements into a structure from the Materials Project or the Crystallography Open Database and relaxing it with the learned potential PET-OMat"}, "values": {"filled_shells": {"Ni 3d": {"electrons_per_atom": 8.9, "centre_eV": -2.11, "lower_mark_eV": -3.6, "upper_mark_eV": -1.0}, "In 5s": {"electrons_per_atom": 1.3, "centre_eV": -5.62, "lower_mark_eV": -8.2, "upper_mark_eV": -2.0}, "In 5p": {"electrons_per_atom": 1.9, "centre_eV": -3.53, "lower_mark_eV": -8.3, "upper_mark_eV": -1.0}, "Ga 4s": {"electrons_per_atom": 1.2, "centre_eV": -6.66, "lower_mark_eV": -9.5, "upper_mark_eV": -2.8}, "Ga 4p": {"electrons_per_atom": 2.3, "centre_eV": -3.69, "lower_mark_eV": -7.7, "upper_mark_eV": -0.7}}, "states_at_the_fermi_level_per_eV_per_atom": 0.45, "mean_states_per_eV_per_atom_in_ranges_from_the_fermi_level": {"−1.5 to 0 eV": 1.03, "−0.3 to 0 eV": 0.41, "0 to 0.3 eV": 0.5, "0 to 1.5 eV": 0.35}, "shares_at_the_fermi_level_percent": {"Ni 3d": 60, "Ga 4p": 26, "In 5p": 8, "Ga 4s": 2, "In 5s": 2, "the rest": 3}, "states_at_the_fermi_level_per_eV_per_atom_of_its_element": {"Ni 3d": 0.53, "In 5s": 0.041, "In 5p": 0.2, "Ga 4s": 0.029, "Ga 4p": 0.35}}, "ground_state": {"method": "r²SCAN", "program": "our DFT code", "energy_above_hull_meV_per_atom": 0, "magnetic_order": "none"}, "notes_on_the_results": {"notes": ["Within 1.5 eV of the Fermi level the density of states, per eV and atom and averaged over about 0.1 eV, is highest (2.49) at −1.30 eV. It stays above half of that from −2.83 to −0.93 eV, which reaches beyond those 1.5 eV. Within 1.5 eV of the Fermi level it is lowest (0.24) at +0.90 eV."]}, "run_times": {"this_property": ["Our DFT code, r²SCAN single point with density of states (6 atoms, 576 k-points, 3,825-point k-mesh for the density of states): 30 s on 4 vCPUs (AMD EPYC)."]}}